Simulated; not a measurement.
{"formula": "Ag2NpBr5", "space_group": "P1", "property": "magnetic ground state among collinear orders", "method": {"name": "r²SCAN+rVV10", "program": "dft", "known_error": "On compounds of Ce, Yb and the actinides in our tests, it told rightly whether a magnet has a net moment or is an antiferromagnet in 29 of 41, and gave moments to 30 of 43 that have no magnetic order."}, "notes": ["The moments are spins alone, and a site's is that within a sphere whose radius is about 0.4 of its atom's shortest bond.", "The values with spin–orbit coupling rest on a further run, with no atom moved and the spins started along c. All the others leave it out. A small change in an actinide's spin doesn't show that the coupling matters little.", "A partly filled 5f shell has several states in r²SCAN, and a calculation can end in one that is up to 0.1 eV per atom above the lowest, with another gap and another ranking of the magnetic orders.", "The moments on neptunium are the spins alone, without the orbital moment, which opposes the spin and is usually as large or larger. The real moments on neptunium, and their order, may be quite different, or they may vanish.", "r²SCAN puts the filled 5f levels of neptunium too high and the empty ones too low, so the real gap may be much wider than r²SCAN's, as it was by 1.5 to 2 eV in our tests of three dioxides.", "With spin–orbit coupling a gap in r²SCAN+rVV10 is usually too narrow, so it needn't be nearer the real one than the gap without."], "caution": "Some of these results are doubtful; see the notes after them.", "structure": {"cell": {"a": 5.859, "b": 6.93, "c": 7.029, "alpha": 81.4, "beta": 64.98, "gamma": 65.98}, "sites": [["Ag", "1a", 0, 0, 0], ["Ag", "1a", -0.2054, 0.6064, 0.7705], ["Np", "1a", 0.6149, 1.1982, 0.554], ["Br", "1a", 0.1162, 0.1874, 0.5633], ["Br", "1a", 0.5122, 0.0059, 0.9652], ["Br", "1a", 0.7106, 0.4039, 0.1623], ["Br", "1a", 0.3002, 0.6058, 0.7697], ["Br", "1a", 0.9208, 0.7822, 0.3702]], "relaxed_in": "r²SCAN+rVV10", "starting_structure": "a calculated one from the Alexandria database"}, "values": {"magnetic_order": "ferromagnetic", "kind_of_order_is_decided_in_this_method": false, "net_moment_μB_per_formula_unit": 4.0, "magnetisation_T": 0.2, "site_moments_μB": {"Np": 3.74}, "with_spin_orbit": {"sizes_of_spin_moments_μB": {"Np": 3.61}, "net_spin_moment_μB_per_formula_unit": 3.88}, "without_it_on_the_same_k_points": {"sizes_of_spin_moments_μB": {"Np": 3.74}, "net_spin_moment_μB_per_formula_unit": 4.0}, "list_of_orders": [{"order": "spins opposed in none of the Np–Np pairs at 5.86 Å, half at 6.93 Å and all at 6.99 Å", "energy_meV_per_magnetic_atom": -5.6}, {"order": "spins opposed in none of the Np–Np pairs at 5.86 Å, none at 6.93 Å and all at 6.99 Å", "energy_meV_per_magnetic_atom": -3.4}, {"order": "spins opposed in none of the Np–Np pairs at 5.86 Å, all at 6.93 Å and all at 6.99 Å", "energy_meV_per_magnetic_atom": -3.3}, {"order": "spins opposed in all of the Np–Np pairs at 5.86 Å, none at 6.93 Å and all at 6.99 Å", "energy_meV_per_magnetic_atom": -3.1}, {"order": "parallel spins", "energy_meV_per_magnetic_atom": 0}]}, "ground_state": {"method": "r²SCAN+rVV10", "program": "dft", "energy_above_hull_meV_per_atom": 84}, "notes_on_the_results": {"notes": ["By their coarse meshes of k-points, the list's energies can be several meV off.", "The crystal's relaxation moved far from the starting structure.", "The magnetic order is undecided, since the lowest states are too close to rank with confidence. One of them has opposed spins and no net moment, and the values are for another. The pairs that Br bridges at over 140° are Np–Br–Np at 5.86 Å (176°).", "This is the lowest state found from 15 collinear starts. The list's distances and energies, per Np, are from rougher runs with fewer k-points, on the structure relaxed from parallel spins. With the two compared states relaxed and with the full k-points, the best other state lies 0.1 meV per Np higher. The list leaves out further states, from −2.3 up."]}}